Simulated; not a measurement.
{"formula": "Cs2UAs2S6", "space_group": "C2/m", "property": "orbital make-up of the electronic states", "method": {"name": "r²SCAN+rVV10, with Löwdin's projections of the states", "program": "our DFT code", "known_error": "In our tests on 61 crystals, our DFT code and VASP agreed within 0.05 eV on a centre and 1 point on a share nine times in ten, but another choice of orbitals often changes a share by 10 to 60% of itself, and typically moves a centre by 0.1 eV, or by 0.3 for an early metal's d and 0.7 for a metal's p."}, "notes": ["Our DFT code projects the states on free atoms' orbitals, made orthogonal by Löwdin's method, and our own script averages over energy, so counts and shares are approximate.", "A shell's centre is the mean energy of the middle 80% of its filled states, over all its element's atoms, and its marks are the means around their 10% and 90% points. Its count includes its share of the bonds, so a formally empty shell has one too.", "Energies are from the valence-band top, and states are counted down to −12 eV, or −17 for Cs 5p, U 6d, As 4s, As 4p and S 3p. A shell may have gaps between its marks, so its centre is a mean and needn't be a level. Weight in a distant band can pull a mark far out, and the centre too.", "In reality the 5f states of U are much changed by spin–orbit coupling and by correlation, which are left out, so their figures are only a rough guide.", "The shares of the highest filled and the lowest empty state are means over any states that are degenerate with them. Those within 0.3 eV can differ, since a flatter band nearby can outweigh that state.", "The rest of the states lies in shells that aren't named, such as most elements' outer s, or in no orbital, as between the atoms. Most metals' empty p shells aren't projected on, so their neighbours' counts and shares take in part of that weight.", "The empty d shell of Cs isn't projected on, so the other atoms' shares take in part of that weight.", "The d shell of U is wide enough to take in part of the neighbours' states, so its weight in the filled states can be too high.", "These states are calculated without spin–orbit coupling, which would split Cs 5p.", "The remaining notes are on the crystal's structure and ground state.", "With spin–orbit coupling a gap in r²SCAN+rVV10 is usually too narrow, so it needn't be nearer the real one than the gap without."], "caution": "The crystal's structure or ground state is in some doubt; see the notes after the results.", "structure": {"cell": {"a": 15.129, "b": 6.992, "c": 7.091, "beta": 113.33}, "sites": [["Cs", "4i", 0.2529, 0, 0.7802], ["U", "2a", 0, 0, 0], ["As", "4i", 0.4657, 0, 0.6329], ["S", "4i", 0.1645, 0, 0.2439], ["S", "8j", 0.0618, 0.2616, 0.8092]], "relaxed_in": "r²SCAN+rVV10", "starting_structure": "a calculated one from the Alexandria database"}, "values": {"filled_shells": {"Cs 5p": {"electrons_per_atom": 6.0, "centre_eV": -7.51, "lower_mark_eV": -7.7, "upper_mark_eV": -7.2}, "U 6d": {"electrons_per_atom": 2.9, "centre_eV": null, "lower_mark_eV": null, "upper_mark_eV": -1.4}, "U 5f": {"electrons_per_atom": 2.8, "centre_eV": -1.2, "lower_mark_eV": -2.2, "upper_mark_eV": -0.6}, "As 4s": {"electrons_per_atom": 1.7, "centre_eV": -10.17, "lower_mark_eV": -14.4, "upper_mark_eV": -3.1}, "As 4p": {"electrons_per_atom": 2.9, "centre_eV": null, "lower_mark_eV": null, "upper_mark_eV": -0.5}, "S 3p": {"electrons_per_atom": 4.5, "centre_eV": -1.89, "lower_mark_eV": -4.4, "upper_mark_eV": -0.6}}, "shares_within_0.3_eV_of_the_valence_band_top_percent": {"S 3p": 68, "As 4p": 20, "U 5f": 6, "As 4s": 1, "U 6d": 1, "the rest": 4}, "shares_within_0.3_eV_of_the_conduction_band_bottom_percent": {"U 5f": 94, "As 4p": 3, "S 3p": 2, "the rest": 2}, "shares_of_the_highest_filled_state_percent": {"S 3p": 99, "the rest": 1}, "shares_of_the_lowest_empty_state_percent": {"U 5f": 95, "As 4p": 2, "S 3p": 2, "the rest": 1}}, "ground_state": {"method": "r²SCAN+rVV10", "program": "our DFT code", "energy_above_hull_meV_per_atom": 98, "magnetic_order": "none"}, "notes_on_the_results": {"notes": ["Part of U 6d lies far down, among the s bands, which pull its lower mark down to −12.1 eV, and can pull its centre too, which comes out at −4.29 eV, so neither is given as a value.", "Part of As 4p lies far down, among the s bands, which pull its lower mark down to −10.8 eV, and can pull its centre too, which comes out at −3.75 eV, so neither is given as a value.", "The highest energy at which Cs 5p holds most of the states is −7.05 eV, and the next band begins 2.45 eV above that.", "The remaining notes are on the crystal's structure and ground state.", "At its size, the gap in r²SCAN+rVV10 is typically 20 to 40% too narrow, by our tests, and can be under half the real one."]}, "run_times": {"this_property": ["Our DFT code, r²SCAN+rVV10 single point with density of states (11 atoms, 5×5×5 k-mesh, 9×9×9 k-mesh for the density of states): 62 s on 16 vCPUs (Intel Xeon)."]}}